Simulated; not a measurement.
{"formula": "BaHgPuTe3", "space_group": "P2_1/m", "property": "Bader charges", "method": {"name": "r²SCAN+rVV10, with Bader's analysis of the density", "program": "our DFT code", "known_error": "In our tests on over 100 crystals, our DFT code's and VASP's mean charges of an element differed by 0.01 e in the median, and by about 0.3 e at most, in perchlorates, where our DFT code's match a calculation with all the electrons."}, "notes": ["Sites are numbered by element in the order of the structure's list, and are given only where an element's atoms differ by 0.05 e or more.", "A Bader charge is not an oxidation state: in a salt it's usually smaller, and in an alloy it also counts how the atoms share the space.", "Our own script averages the atoms' charges, and gives any maximum of the density on a bond between two like atoms of a non-metal or metalloid to those atoms.", "Electrons between the atoms, as in an electride, count as an atom's unless the density has a maximum there.", "The values leave out spin–orbit coupling.", "The remaining notes are on the crystal's structure and ground state.", "A partly filled 5f shell has several states in r²SCAN, and a calculation can end in one that is up to 0.1 eV per atom above the lowest, with another gap and another ranking of the magnetic orders. In our tests, r²SCAN's volumes for metals with moments on plutonium ran from 6% too small to 10% too large.", "The ground state's moments on plutonium are the spins alone, without the orbital moments that spin–orbit coupling brings. The real moments on plutonium, and their order, may be quite different, and in many such metals they vanish.", "DFT can miss strong correlation in the 5f bands of plutonium, so the real states at the Fermi level may be quite different.", "r²SCAN+rVV10 can give a metal moments that are too large, or that the real one lacks, and can choose the wrong order."], "caution": "The crystal's structure or ground state is in some doubt; see the notes after the results.", "values": {"mean_charges_e": {"Ba": 1.39, "Hg": -0.08, "Pu": 1.58, "Te": -0.96}, "charges_of_unlike_sites_e": {"Te1": -1.06, "Te2": -1.12, "Te3": -0.71}, "mean_basin_volumes_Å3": {"Ba": 27.7, "Hg": 27.6, "Pu": 22.7, "Te": 41.3}}, "structure": {"cell": {"a": 9.038, "b": 4.567, "c": 10.317, "beta": 108.54}, "sites": [["Ba", "2e", 0.225, 0.25, 0.2519], ["Hg", "2e", 0.106, 0.25, 0.5496], ["Pu", "2e", 0.6855, 0.25, 0.1772], ["Te", "2e", 0.0859, 0.25, 0.8472], ["Te", "2e", 0.5608, 0.25, 0.8585], ["Te", "2e", 0.6552, 0.25, 0.4715]], "relaxed_in": "r²SCAN+rVV10", "starting_structure": "a calculated one from the Alexandria database"}, "ground_state": {"method": "r²SCAN+rVV10", "program": "our DFT code", "energy_above_hull_meV_per_atom": 51, "magnetic_order": "antiferromagnetic", "kind_of_order_is_decided_in_this_method": false}, "notes_on_the_results": {"notes": ["The remaining notes are on the crystal's structure and ground state.", "The magnetic order is undecided, since the lowest states are too close to rank with confidence.", "Spin–orbit coupling takes the ground state's density of states at the Fermi level from 0.20 to 0.27 per eV per atom."]}, "run_times": {"this_property": ["Our DFT code, r²SCAN+rVV10 single point with Bader charges (24 atoms, 120 k-points, spin-polarised): 7.9 min on 16 vCPUs (Intel Xeon)."]}}